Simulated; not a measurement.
{"property": "XPS core-level shifts at a defect", "host": "silicon", "formula": "Si", "space_group": "Fd-3m", "defect": "Ge on a site of Si next to N on a site of Si", "symbol": "Ge_Si–N_Si(-1)", "charge": -1, "series": ["Core-level shifts of Ge in silicon", "Core-level shifts of N in silicon", "Core-level shifts of the host's atoms around a guest on a site of Si next to N on a site of Si in silicon"], "method": "Every value is calculated by DFT, and not measured, in the plane-wave PAW program VASP 6.6.1. The cell has 216 sites, on a lattice from r²SCAN in our DFT code, with one mean-value k-point, a cutoff of 410 eV, a finer grid for the density than usual and the PAW files Ge_d_GW, N and Si_GW. The start is the lowest state of this charge in an earlier search of many sites, shapes and spins, in r²SCAN and HSE06. Its relaxation is in the meta-GGA r²SCAN, as a closed shell. That state's bonds, charges and core levels are used to choose at most three atoms, within 5.5 Å of the defect. On that structure, r²SCAN, the screened hybrid HSE06 and the GGA PBEsol give each one's binding energy as the difference of two total energies (ΔSCF), without and with a whole core hole. Its electron leaves the cell, the valence electrons relax, and the atoms and the other core electrons are held. The hole has no spin, and there is no spin–orbit coupling. Such an energy holds a constant of the PAW file, so only its shift is given, from a reference in the same supercell. Our own code aligns each cell with the perfect one by its far atoms' core levels, and takes out the potential of a charged defect's images, as Kumagai and Oba's point charges (Phys. Rev. B 89, 195205) in the crystal's calculated static permittivity. The warm-ups start from neutral atoms' density, which in a charged cell draws a harmless warning from VASP's mixer (BRMIX).", "definitions": "A positive shift is to a higher binding energy. It's that between two peaks of one sample, with one Fermi level, in the limit of few defects. A defect that moves the Fermi level also moves all the peaks together, which isn't counted. A charged defect's own potential is counted, with no screening by free carriers or by a nearby defect of the other sign. The initial-state part is from the Kohn–Sham core level in the ground state, and the screening part is the rest, which is negative where the electrons screen the hole better than at the reference. The final state is the one that an SCF with a closed shell reached, and there are no satellites, widths or intensities. Few atoms lie beside a dilute defect, so a shift doesn't show that its peak could be seen. A small v is a vacancy.", "lab_check": "This method missed its lab check, whose mark was a mean miss of 25%. On 36 shifts of a host's atom with one or two known bonds changed, r²SCAN's mean miss was 0.63 eV, or 56% of the measured shifts' mean size (59% in HSE06 and 52% in PBEsol). Of the 34 that were measured at 0.3 eV or more, it gave 33 the right sign and 1 almost no shift, but it gave the smaller shift of Si–H in silicon the wrong sign. All are lines of O, C, Si, Ge or As, so no metal's line was checked, and none was measured at a lone defect in a bulk crystal. They are of the same bond at a surface, at an interface or in a film, where its strain, screening and charge differ. Our shift was too large in 13 of the 14 where our defect was charged (mostly O–H), and too small in 15 of the 22 where it was neutral. On 6 shifts between two forms of a guest, mostly in heavily doped or implanted samples, r²SCAN's mean miss was 2.55 eV (89%), with every sign right. Most of that miss is from two shifts in SiO₂ between forms of opposite charge, which it made about 2.5 times too large.", "known_error": "In our tests in r²SCAN, a cell about twice as large moved 35 shifts at 16 charged defects by a mean 0.02 eV (1.5% of their mean size) and at most 0.08, and 12 shifts at 6 neutral ones by a mean 0.04 eV (6%) and at most 0.15, at a deep defect in silicon. A cutoff of 600 eV with harder PAW files for the light elements moved 20 shifts by a mean 0.01 eV (0.7%). Like atoms' core levels in the perfect cells differ by up to 0.04 eV, and mostly by under 0.01, so a shift of under 0.1 eV means little. Searching 61 defects again, with three times the random moves, found a lower state at 7 of their 183 stable charges (4%).", "notes": ["With one k-point, atoms that should be alike beside a deep defect in silicon can differ in their places and shifts, and the most shifted of them is the one given. ", "In our tests on a few gas molecules, the frozen core of this PAW file for Si made Si 2p shifts about 10% larger than all-electron ΔSCF's in PySCF with bonds to F or Cl, and about 20% with bonds to O."], "lines": [{"line": "Ge 2p", "atom": "Ge1", "which": "the defect's own Ge", "neighbours_in_r²SCAN": "3 Si at 2.38 to 2.39 Å and 1 N at 3.02 Å", "against": "the line of Ge_Si(0) in the same crystal", "shift_eV": {"r²SCAN": -1.26, "HSE06": -1.29, "PBEsol": -1.09}, "agreement_between_methods": "The three methods agree on the sign. They span 0.20 eV, or 16% of their mean size.", "parts_in_r²SCAN_eV": {"initial_state": -1.07, "screening": -0.19}, "alignment_and_images_included_in_r²SCAN_eV": -0.24, "reference_sites_in_r²SCAN": [{"neighbours": "4 Si at 2.39 to 2.40 Å"}]}, {"line": "N 1s", "atom": "N2", "which": "the defect's own N", "neighbours_in_r²SCAN": "3 Si at 1.83 Å", "against": "the line of N_Si(-1) in the same crystal", "shift_eV": {"r²SCAN": 0.0, "HSE06": 0.0, "PBEsol": 0.0}, "agreement_between_methods": "The three methods agree that it's within 0.1 eV of zero. They span 0.00 eV.", "parts_in_r²SCAN_eV": {"initial_state": 0.0, "screening": 0.0}, "alignment_and_images_included_in_r²SCAN_eV": -0.01, "reference_sites_in_r²SCAN": [{"neighbours": "3 Si at 1.83 Å"}]}, {"line": "Si 2p", "atom": "Si4", "which": "the Si whose bonds the defect changes most, or one of several such, which is on or near a site of its own, 1.8 Å from the nearest part of the defect", "neighbours_in_r²SCAN": "1 N at 1.83 Å and 3 Si at 2.35 to 2.43 Å", "against": "the line of Si in the perfect crystal", "shift_eV": {"r²SCAN": 0.65, "HSE06": 0.67, "PBEsol": 0.57}, "agreement_between_methods": "The three methods agree on the sign. They span 0.10 eV, or 16% of their mean size.", "parts_in_r²SCAN_eV": {"initial_state": 0.59, "screening": 0.06}, "alignment_and_images_included_in_r²SCAN_eV": -0.25, "reference_sites_in_r²SCAN": [{"neighbours": "4 Si at 2.36 Å"}]}], "structure_in_r²SCAN": {"shape": "One Ge lies on a 4-fold site of Si, with 3 Si at 2.38 to 2.39 Å and 1 N at 3.02 Å. One N lies 0.80 Å from a 4-fold site of Si, with 3 Si at 1.83 Å. Those two atoms are 3.02 Å apart.", "largest_force_eV_per_Å": 0.03, "triplet_above_the_closed_shell_at_this_structure_and_k_point_eV": 0.7, "nearest_and_most_shifted_atoms": {"columns": "atom, x, y and z (Å from the defect's middle), and initial-state shift (eV; Ge 2p, N 1s and Si 2p) from its own site in the perfect crystal, or for one of the defect's own atoms from its reference", "rows": ["Ge1 -0.866 0.884 0.867 -1.07", "N2 0.866 -0.884 -0.867 +0.00", "Si3 -0.588 -1.661 -1.652 +0.59", "Si4 1.652 -1.661 0.588 +0.59", "Si5 1.644 0.583 -1.644 +0.59", "Si6 0.336 2.328 2.333 -0.49", "Si7 -2.332 2.327 -0.336 -0.49", "Si8 -2.321 -0.338 2.321 -0.47", "Si9 3.142 -3.149 -0.453 -0.35", "Si10 0.453 -3.149 -3.143 -0.35", "Si11 3.139 -0.458 -3.139 -0.35", "Si12 -2.174 -3.015 -0.402 -0.11", "Si13 0.402 -3.016 2.174 -0.11", "Si14 -2.171 -0.406 -3.004 -0.10", "Si15 3.003 -0.406 2.171 -0.10", "Si16 0.396 2.162 -3.002 -0.10", "Si17 -3.701 3.696 0.967 -0.37", "Si18 -0.967 3.697 3.702 -0.37"]}, "references": {"Ge_Si(0)": "One Ge lies on a 4-fold site of Si, with 4 Si at 2.39 to 2.40 Å.", "N_Si(-1)": "One N lies 0.76 Å from a 4-fold site of Si, with 3 Si at 1.83 Å."}, "primitive_cell_Å": ["0.0000 2.7221 -2.7221", "-2.7221 -2.7221 0.0000", "0.0000 2.7221 2.7221"], "supercell_matrix": [[-3, -6, -3], [-3, 0, 3], [-3, 0, -3]], "nearest_image_Å": 16.3}, "run_times": ["r²SCAN relaxation in VASP, with core levels and a triplet's single point, 3 runs (216 atoms): 1,030 to 2,280 s each on 16 vCPUs (AMD EPYC).", "r²SCAN relaxation of the perfect cell in VASP, with core levels (216 atoms): 643 s on 16 vCPUs (AMD EPYC).", "r²SCAN single point in VASP, and its Bader charges in critic2 (216 atoms): 1,472 s on 16 vCPUs (AMD EPYC).", "r²SCAN single points without a core hole and with each, in VASP, from a semilocal warm-up, 4 runs (216 atoms): 648 to 2,319 s each on 16 vCPUs (AMD EPYC, Intel Xeon).", "HSE06 single point without a core hole, in VASP, from a semilocal warm-up, 4 runs (216 atoms): 1,165 to 2,069 s each on 16 vCPUs (AMD EPYC, Intel Xeon).", "HSE06 single point with a core hole, in VASP, from a semilocal warm-up, 6 runs (216 atoms): 1,073 to 2,711 s each on 16 vCPUs (AMD EPYC, Intel Xeon).", "PBEsol single points without a core hole and with each, in VASP, from a semilocal warm-up, 4 runs (216 atoms): 422 to 1,597 s each on 16 vCPUs (AMD EPYC, Intel Xeon).", "PBEsol single point without a core hole, in VASP, from a semilocal warm-up (216 atoms): 143 s on 16 vCPUs (Intel Xeon)."]}